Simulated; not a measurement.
{"formula": "TaPtS5", "space_group": "Cmcm", "property": "Bader charges", "method": {"name": "r²SCAN+rVV10, with Bader's analysis of the density", "program": "our DFT code", "known_error": "In our tests on over 100 crystals, our DFT code's and VASP's mean charges of an element differed by 0.01 e in the median, and by about 0.3 e at most, in perchlorates, where our DFT code's match a calculation with all the electrons."}, "notes": ["Sites are numbered by element in the order of the structure's list, and are given only where an element's atoms differ by 0.05 e or more.", "A Bader charge is not an oxidation state: in a salt it's usually smaller, and in an alloy it also counts how the atoms share the space.", "Our own script averages the atoms' charges, and gives any maximum of the density on a bond between two like atoms of a non-metal or metalloid to those atoms.", "Electrons between the atoms, as in an electride, count as an atom's unless the density has a maximum there.", "The values leave out spin–orbit coupling."], "values": {"mean_charges_e": {"Pt": 0.49, "Ta": 2.13, "S": -0.52}, "charges_of_unlike_sites_e": {"S1": -0.62, "S2": -0.65, "S3": -0.36}, "mean_basin_volumes_Å3": {"Pt": 15.7, "Ta": 11.3, "S": 22.2}}, "structure": {"cell": {"a": 3.376, "b": 12.066, "c": 13.569}, "sites": [["Pt", "4a", 0, 0, 0], ["Ta", "4c", 0, 0.4964, 0.25], ["S", "4c", 0, 0.846, 0.25], ["S", "8f", 0, 0.1026, 0.1486], ["S", "8f", 0, 0.3941, 0.0801]], "relaxed_in": "r²SCAN+rVV10", "starting_structure": "a calculated one from the Open Quantum Materials Database"}, "ground_state": {"method": "r²SCAN+rVV10", "program": "our DFT code", "energy_above_hull_meV_per_atom": 63, "magnetic_order": "none"}, "run_times": {"this_property": ["Our DFT code, r²SCAN+rVV10 single point with Bader charges (14 atoms, 320 k-points): 16 s on 16 vCPUs (AMD EPYC)."]}}